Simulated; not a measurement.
{"property": "capture of carriers at a defect's level", "host": "crystalline InGaZnO₄, with Ga and Zn ordered in rows", "formula": "InGaZnO4", "space_group": "P2/m", "defect": "Li on a site of Zn next to Sn on a site of In", "symbol": "Li_Zn–Sn_In", "level": "(+1/0)", "lies_on": "site 1 of In's 2 kinds (6 O at a mean 2.19 Å in the crystal)", "method": "Every value is calculated by DFT, and not measured, in our plane-wave PAW DFT code. Each is under its method's name: the screened hybrid HSE06; DD-r²SCAN, which is r²SCAN with a share of 1/ε∞ = 0.247 of unscreened exact exchange; the middle-range hybrid HISS; or plain r²SCAN, whose gap is too narrow. The cell has 168 sites, on r²SCAN's lattice, with one mean-value k-point and smooth cutoffs centred on 510 eV (HSE06 and HISS) and 540 eV (DD-r²SCAN and r²SCAN). Each charge's start came from a search of many sites, shapes and spins in r²SCAN and HSE06, on an earlier build. HSE06 relaxed those starts. To find two states that a downhill path joins, one charge's structure is then given the other charge and relaxed. Each method relaxed both states at those spins, and followed each along the line through the minima, with closed shells kept unpolarised. Lower electronic states were searched for at both minima's structures, and not at the other points. The points take a looser SCF tolerance than the default, which moved a test's energy by under 0.2 meV. Where the carrier leaves its orbital on the defect, the difference of the two curves is extended as a straight line. Levels have Kumagai and Oba's correction (Phys. Rev. B 89, 195205), and count from that method's own band edges. The ions beyond the cell are added, as a second vibration that a point charge displaces, to the relaxation energies, Huang–Rhys factors, light, barriers and cross-sections. Cross-sections follow Alkauskas, Yan and Van de Walle (Phys. Rev. B 90, 075202), on each method's anharmonic curves. All take HSE06's electron–phonon coupling with the bands within 26 meV of the edge, uncorrected for the cell's charge, and a point charge's Sommerfeld factor at HSE06's harmonic mean mass. That analysis is by our own code. There is no spin–orbit coupling, dispersion term, vibrational entropy or narrowing of the gap by vibrations.", "lab_check": {"result": "This kind missed most of the marks that were set before it was compared with measurements. Only its levels passed. The figures are HSE06's, mostly for Si, Ge and GaN, and no gate oxide or silicon nitride was checked.", "levels": "Passed in HSE06 and DD-r²SCAN, and missed in the other two. 55 of 57 were found, and missed by 0.13 eV on average (10% of the gap), and by up to 0.67. DD-r²SCAN's missed by 0.13, HISS's by 0.18 and r²SCAN's by 0.28. Differences within a host missed by 0.14 eV, which is 90% of their mean size, though those over 0.2 eV had the right sign in 93% of pairs. The only three in oxides (Ga₂O₃ and ZnO) were all about 0.4 eV too shallow (34 to 71% of their depth). HSE06's gaps of GaN and AlN are 8% too narrow, and the other hybrids' 5 to 16% too wide. Oxides' gaps may be further off.", "relaxation_energies": "Missed. 20 were too large by 0.17 eV on average (53% of the measured mean), as an offset and not a factor, and the other hybrids' were larger still. In GaN about 0.07 eV of that comes from how the measured ones are defined. Changes within a host were good to 28%, and those over 0.1 eV had the right sign in 96% of pairs. Ten phonon energies were 37% too low, largely as they leave out the ions beyond the cell.", "light": "Missed. All 16 energies were too low, by 0.45 eV on average (17%; DD-r²SCAN's missed by 12% and HISS's by 11%) and by up to 1.3 in ZnO, though changes over 0.2 eV within a host all had the right sign. Ten widths in GaN were within 11% on average, but their order was unreliable.", "cross_sections": "Missed badly. 30 of 44 got a value. The 16 that release under three times their relaxation energy were off by a median factor of 10, and by up to 10⁵. The other 14 were off by a median factor of about 6,000, and by up to 10¹⁰ or more, nearly all too low, as were all 7 at attractive centres.", "barriers": "Missed. The cross-sections' own had a value for only 11, which missed by 0.02 eV on average, or as much as their size. Of the 16 classical barriers on the curves, 8 were under 0.1 eV, and the rest were 0.12 to 2.3 eV. So a high barrier or a small cross-section here doesn't show that the real capture is slow."}, "known_error": "A random sample, of 69 levels of 25 defects, was repeated in HSE06 in a cell about twice as large, at one k-point. In gaps over 2 eV the levels moved by 0.3% of the gap on average, the relaxation energies by 1.5% of their mean and the barriers by 5% of theirs. In narrower gaps those were 1.3%, 7% and 27%, the last mostly in a few cases. Cross-sections typically moved under twofold, but at worst by over 10⁵ (in Ge). By the later, fuller set of those repeats, about one in nine distances between the minima, and one in seven Huang–Rhys factors, moved by 10% or more. Searching 26 crossings in all coordinates changed their barriers by about 20% of their mean, and lowered 5 by over 0.1 eV. In a small cell, VASP's HSE06 repeated 172 sums of the two relaxation energies to 0.3% of their mean in the wider gaps, and to 0.5% in the narrower. In one more it ended in another electronic state, and was 55% higher. A barrier that rests on an extended curve is rough. Searching 61 defects again, with three times the random moves, found a lower state at 7 of their 183 stable charges (4%).", "definitions": "Q is the mass-weighted distance along the straight line from the higher charge's minimum (x = 0) to the lower's (x = 1). A charge's relaxation energy is its energy at the other's structure above its own minimum. Its phonon energy is from the cell's curvature along Q about that minimum, and its Huang–Rhys factor counts the phonons in its relaxation. A barrier on the curves is the least classical energy at which the two states meet, with the carrier at its band's edge. Tunnelling or a crossing off the line can make a real activation energy far lower, and a repulsive centre's field adds to it. Marcus's is (released − λ)²/4λ, for the mean relaxation energy λ, where the two are within twofold. A capture is inverted if it releases more than the final charge's relaxation energy. Light's energies are vertical ones, between the level and that band's edge. They're given where they lie in the gap and both charges keep the carrier on the defect, and don't show that it glows. A width is at half height, for a Gaussian. It takes one vibration along the line for all those in the cell, and so is narrower than they would give wherever soft and stiff ones both take part. A cross-section is for direct capture by many phonons alone, into one final structure, and is the coefficient over √(3kT/m), with the density-of-states mass. It leaves out capture through excited or hydrogen-like states, other vibrations, Auger capture and light, so a real one can be far larger. The carrier is taken to be in its band, though many oxides trap holes by themselves. A host's atom between the sites, with an empty site beside it, has sometimes just swung aside by about 1 Å, with its bonds whole. A small v is a vacancy.", "notes_with_values_in_HSE06_unless_they_name_another_method": ["Some of these results are doubtful; see the notes after them."], "band_gap_eV": {"HSE06": 3.02, "DD-r²SCAN": 4.08, "HISS": 4.04, "r²SCAN": 1.79}, "level_above_valence_band_eV": {"HSE06": 0.22, "DD-r²SCAN": 0.86, "HISS": 0.74}, "distance_between_the_minima_u½Å": {"HSE06": 2.73, "DD-r²SCAN": 2.97, "HISS": 3.01}, "longest_move_of_an_atom_Å": {"HSE06": 0.15, "DD-r²SCAN": 0.17, "HISS": 0.16}, "part_of_each_relaxation_energy_from_ions_beyond_the_cell_eV": 0.26, "states": [{"charge": 1, "net_spin_μB": 1, "structure_in_HSE06": "One Sn lies on a 6-fold site of In, with 6 O at 2.06 to 2.14 Å. One Li lies on a 5-fold site of Zn, with 5 O at 1.92 to 2.35 Å. Those two atoms are 3.49 Å apart.", "relaxation_is_a_rough_one_from_an_extended_curve_in": "HSE06, DD-r²SCAN and HISS", "relaxation_energy_eV": {"HSE06": 0.88, "DD-r²SCAN": 1.04, "HISS": 1.18}, "phonon_energy_meV": {"HSE06": 27, "DD-r²SCAN": 29, "HISS": 30}, "Huang_Rhys_factor": {"HSE06": 26.0, "DD-r²SCAN": 30.0, "HISS": 34.0}}, {"charge": 0, "net_spin_μB": 0, "structure_in_HSE06": "One Sn lies on a 6-fold site of In, with 6 O at 2.04 to 2.14 Å. One Li lies on a 5-fold site of Zn, with 5 O at 1.96 to 2.43 Å. Those two atoms are 3.51 Å apart.", "relaxation_energy_eV": {"HSE06": 1.17, "DD-r²SCAN": 1.33, "HISS": 1.41}, "phonon_energy_meV": {"HSE06": 33, "DD-r²SCAN": 33, "HISS": 34}, "Huang_Rhys_factor": {"HSE06": 31.0, "DD-r²SCAN": 36.0, "HISS": 38.0}}], "electron_capture": {"reaction": "Li_Zn–Sn_In(+1) + e⁻ → Li_Zn–Sn_In(0)", "centre": "attractive", "energy_released_eV": {"HSE06": 2.8, "DD-r²SCAN": 3.22, "HISS": 3.3}, "Marcus's_barrier_eV": {"HSE06": 0.77, "DD-r²SCAN": 0.88, "HISS": 0.77}, "emitted_light_eV": {"HSE06": 1.63, "DD-r²SCAN": 1.89, "HISS": 1.89}, "its_width_at_0_K_eV": {"HSE06": 0.53, "DD-r²SCAN": 0.54, "HISS": 0.56}, "doubts_on_the_cross_section": "The coupling along the line is very weak, as it is where symmetry forbids it, so other vibrations, or a band just past the edge, may carry the capture. An attractive centre often captures much faster through its hydrogen-like states.", "direct_multiphonon_cross_section_at_300_K_cm²": {"HSE06": 3.7e-22, "DD-r²SCAN": 7.9e-24, "HISS": 1.3e-23}, "its_range_among_the_hybrids_in_decades": 1.7, "in_HSE06": {"coupling_eV_per_u½Å": 0.0036, "coupling_taken_at": "Li_Zn–Sn_In(+1)", "Sommerfeld_factor_at_300_K": 6.9, "coefficient_at_300_K_cm³_per_s": 8.6e-15, "cross_section_cm²": {"150 K": 1.3e-23, "450 K": 4.9e-21}, "its_activation_energy_near_300_K_eV": 0.16}}, "hole_capture": {"reaction": "Li_Zn–Sn_In(0) + h⁺ → Li_Zn–Sn_In(+1)", "centre": "neutral", "energy_released_eV": {"HSE06": 0.22, "DD-r²SCAN": 0.86, "HISS": 0.74}, "barrier_rests_on_an_extended_curve_in": "HSE06, DD-r²SCAN and HISS", "barrier_on_the_curves_eV": {"DD-r²SCAN": 0.01, "HISS": 0.05}, "Marcus's_barrier_eV": {"HSE06": 0.16, "DD-r²SCAN": 0.02, "HISS": 0.06}, "absorbed_light_that_frees_the_carrier_eV": {"HSE06": 1.39, "DD-r²SCAN": 2.19, "HISS": 2.15}, "doubts_on_the_cross_section": "A value over 2.1e-14 cm² passes what s-wave scattering allows at 300 K, so it only shows that the capture is very fast.", "direct_multiphonon_cross_section_at_300_K_cm²": {"HSE06": 1.2e-16, "DD-r²SCAN": 2.1e-14, "HISS": 4.3e-15}, "its_range_among_the_hybrids_in_decades": 2.2, "in_HSE06": {"coupling_eV_per_u½Å": 0.03, "coupling_taken_at": "Li_Zn–Sn_In(+1)", "Sommerfeld_factor_at_300_K": 1.0, "coefficient_at_300_K_cm³_per_s": 9.9e-10, "cross_section_cm²": {"150 K": 1.4e-17, "450 K": 3.4e-16}, "its_activation_energy_near_300_K_eV": 0.08}}, "agreement_between_methods": {"the_level_lies": {"in the gap's lower half": "HSE06, DD-r²SCAN and HISS"}, "the_lower_barrier_on_the_curves_is": {"the hole's": "HSE06, DD-r²SCAN and HISS"}, "the_electron's_capture_is": {"inverted": "HSE06, DD-r²SCAN and HISS"}, "the_hole's_capture_is": {"not inverted": "HSE06, DD-r²SCAN and HISS"}, "range_of_λ_among_the_hybrids_as_percent_of_its_mean": 23}, "atoms_in_HSE06": {"orbital_that_takes_the_carrier": "By Löwdin's projections at x = 0.5 and one k-point, which can make like atoms differ, it has 58% on O9 (mostly p) and 5% on O11 (mostly p), and 5% on the half of the atoms that is furthest from the defect.", "bonds_and_near_distances_that_change_most_Å_from_+1_to_0": ["Zn1–O9 2.528 → 2.272", "O9–Li1 2.153 → 2.020", "Ga2–O9 1.973 → 1.864", "Ga1–O9 1.970 → 1.864", "Zn1–O13 1.935 → 2.029", "Ga2–O12 2.092 → 2.170"], "columns": "atom | place at x = 0, in Å from the defect's middle | move to x = 1, in Å | moments at x = 0 and 1, in μB | Bader charges likewise", "nearest_atoms": ["Sn1 | -0.05 0.91 -1.49 | 0.00 -0.01 -0.01 | 0.00 0.00 | 2.55 2.55", "Li1 | 0.05 -0.91 1.49 | -0.10 -0.06 -0.01 | 0.00 0.00 | 0.90 0.90", "O1 | 0.01 0.96 1.90 | -0.01 -0.01 0.01 | 0.00 0.00 | -1.37 -1.37", "O2 | 1.66 -1.89 1.88 | -0.01 0.00 0.01 | 0.00 0.00 | -1.37 -1.37", "O3 | -0.10 -0.90 -0.51 | 0.02 0.01 -0.01 | 0.01 0.00 | -1.32 -1.32", "O4 | -1.65 1.82 -0.53 | 0.00 -0.01 0.00 | 0.00 0.00 | -1.31 -1.31", "O5 | 1.54 0.04 -2.50 | 0.01 0.01 -0.01 | 0.00 0.00 | -1.31 -1.31", "O6 | -0.02 2.73 -2.50 | -0.01 0.00 0.00 | 0.00 0.00 | -1.31 -1.31", "O7 | 1.53 1.84 -0.41 | -0.01 -0.01 0.01 | 0.00 0.00 | -1.33 -1.33", "O8 | -1.63 0.03 -2.63 | 0.00 -0.01 0.00 | 0.00 0.00 | -1.33 -1.34", "O9 | -1.81 -1.99 1.64 | 0.03 0.01 0.11 | 0.76 0.00 | -0.85 -1.37", "O10 | -0.01 -0.95 3.83 | 0.03 0.01 0.07 | 0.01 0.00 | -1.34 -1.35", "Zn1 | -1.67 -1.91 4.16 | -0.01 -0.01 -0.15 | 0.02 0.00 | 1.35 1.36", "Ga1 | -3.47 -0.94 1.51 | 0.11 -0.07 0.02 | 0.00 0.00 | 1.99 1.99", "Ga2 | -1.73 -3.96 1.53 | 0.00 0.13 0.01 | 0.00 0.00 | 1.99 1.99", "O11 | -3.35 -1.03 3.60 | -0.06 0.04 0.10 | 0.04 0.00 | -1.31 -1.34", "O12 | -1.76 -3.81 3.62 | 0.01 -0.07 0.09 | 0.04 0.00 | -1.32 -1.34", "O13 | -1.68 -1.92 6.09 | 0.00 0.00 -0.05 | 0.01 0.00 | -1.31 -1.30"]}, "curves_in_HSE06": {"columns": "x | Q in u½Å | the cell's energy in eV above its own minimum, of Li_Zn–Sn_In(+1) | of Li_Zn–Sn_In(0). Brackets mark a point that the curve leaves out, as one charge's electrons are changing their state there or before it, and a dash one that wasn't obtained.", "points": ["-1.89 | -5.15 | 2.598 | 6.498", "-1.39 | -3.79 | 1.400 | 4.682", "-0.92 | -2.51 | 0.607 | 3.146", "-0.48 | -1.31 | 0.162 | 1.931", "0.00 | 0.00 | 0.000 | 0.911", "0.25 | 0.68 | 0.039 | 0.522", "0.50 | 1.36 | 0.142 | 0.236", "0.75 | 2.04 | (0.263) | 0.060", "1.00 | 2.73 | (0.327) | 0.000", "1.38 | 3.77 | (0.487) | 0.149", "1.76 | 4.81 | (0.929) | 0.613", "2.14 | 5.84 | – | 1.416", "2.52 | 6.88 | – | 2.621"]}, "host_crystal": {"primitive_cell_Å": ["6.6346 0.0248 0.0275", "-1.6479 2.8543 0.0000", "1.6985 0.9806 8.6074"], "supercell_matrix": [[-2, -3, 1], [0, 3, -1], [-1, -3, -1]], "nearest_image_Å": 13.2, "means_over_directions_in_r²SCAN": {"optical_permittivity": 4.05, "static_permittivity": 11.9, "mean_longitudinal_optical_phonon_meV": 70}, "masses_of_one_band_and_valley_in_HSE06": {"electron": {"density_of_states": 0.25, "harmonic_mean": 0.25}, "hole": {"density_of_states": 2.1, "harmonic_mean": 1.7}}}, "notes_on_the_results": {"notes_with_values_in_HSE06_unless_they_name_another_method": ["This Li_Zn–Sn_In(+1) lies 0.17 eV above the lowest that was found at that charge, and so is metastable. The level between the two charges' lowest states is at 0.39 eV from the valence band's edge.", "In HSE06 the carrier changes its orbital on the defect between the minima. The curves keep to one orbital, so barriers beyond that change are less sure.", "In r²SCAN a carrier spread over the cell on relaxing, so there are no values."]}, "run_times": ["HSE06 relaxation and search for lower electronic states in our DFT code, 3 runs (168 atoms): 24 to 40 s each on one H100.", "HSE06 in our DFT code: both charges' relaxations, the points of both curves, and the searches for lower electronic states (168 atoms): 229 s on one H100.", "HSE06 relaxation of the perfect supercell, and band edges in the primitive cell, in our DFT code (168 atoms): 20 s on one H200.", "HSE06 electron–phonon couplings with the band edges in our DFT code (168 atoms): 185 s on one H100.", "DD-r²SCAN in our DFT code: both charges' relaxations, the points of both curves, and the searches for lower electronic states (168 atoms): 348 s on one H100.", "DD-r²SCAN relaxation of the perfect supercell, and band edges in the primitive cell, in our DFT code (168 atoms): 27 s on one H200.", "HISS in our DFT code: both charges' relaxations, the points of both curves, and the searches for lower electronic states (168 atoms): 293 s on one H100.", "HISS relaxation of the perfect supercell, and band edges in the primitive cell, in our DFT code (168 atoms): 41 s on one H200.", "r²SCAN in our DFT code: both charges' relaxations, the points of both curves, and the searches for lower electronic states (168 atoms): 1,265 s on 32 vCPUs (AMD EPYC 9755).", "r²SCAN relaxation of the perfect supercell, and band edges in the primitive cell, in our DFT code (168 atoms): 18 s on 32 vCPUs (AMD EPYC)."]}